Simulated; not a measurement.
{"formula": "Y4Sb3", "space_group": "I-43d", "property": "surface energy and work function", "of": {"face": "(1 1 0)", "termination": "half a plane of Y, with Sb at 0.81 Å beneath it as cut"}, "method": {"name": "r²SCAN+rVV10 on a slab", "program": "dft", "known_error": "In our r²SCAN tests on four faces of Fe and Ni, work functions were 0.25 to 1.0 eV too low, and Fe's mean surface energy matched measurement; other magnets' are untested."}, "notes": ["The slab was started in the crystal's magnetic order, and no other was tried at the face.", "The surface stress is rough: in our test on one face of a metal, it went from 0.8 to 1.9 N/m with the mesh and the thickness.", "The cut leaves half of one plane on each side, and a face that ends in a whole plane can have very different values.", "The cut breaks 20.1 Y–Sb (3.08 to 3.29 Å) and 3.3 Y–Y (3.52 Å) bonds per nm², for the two new faces together.", "The slab is bare and stoichiometric. A learned potential (PET-OMat) chose its cut and starting positions, from which r²SCAN+rVV10 relaxed it. A reconstruction may have been missed, and no other thickness was tried.", "The values leave out spin–orbit coupling."], "caution": "The crystal's structure or ground state is in some doubt; see the notes after the results.", "structure": {"cell": {"a": 9.19}, "sites": [["Y", "16c", 0.0724, 0.0724, 0.0724], ["Sb", "12a", 0.375, 0, 0.25]], "relaxed_in": "r²SCAN+rVV10", "starting_structure": "a calculated one from the Materials Project", "slab": {"atoms": 56, "thickness_A": 13.0, "surface_cell": {"a": 7.96, "b": 15.24, "gamma": 100.0}}}, "values": {"surface_energy_J_per_m2": 1.21, "work_function_eV": 3.08, "tensile_surface_stress_averaged_over_directions_N_per_m": 0.4, "outer_atoms_move_out_from_slab_middle_A": {"Y": -0.33}}, "ground_state": {"method": "r²SCAN+rVV10", "program": "dft", "energy_above_hull_meV_per_atom": 34, "magnetic_order": "ferromagnetic"}, "notes_on_the_results": {"notes": ["Another cut of this face gives 1.15 J/m², as the mean of its two sides.", "The remaining notes are on the crystal's structure and ground state.", "DFT often gives a metal weak moments that the real one lacks, so this one's may not be real."]}, "run_times": {"this_property": ["The learned potential PET-OMat, first guess at the structure, which DFT may not use (14 atoms): 9 s on 4 vCPUs (Intel Xeon).", "The learned potential PET-OMat, screening and relaxations of candidate slabs, 3 runs (at most 96 atoms): from 50 s (1 face) to 2.4 min (8 faces) on 16 vCPUs (AMD EPYC), summing to 4.5 min.", "r²SCAN+rVV10 relaxation in a fixed cell, 6 runs (spin-polarised, cell with vacuum): from 3.2 min (42 atoms, 16 k-points, 5 steps) to 12 min (56 atoms, 15 k-points, 5 steps) on 16 vCPUs (AMD EPYC), summing to 42 min.", "r²SCAN+rVV10 relaxation in a fixed cell, 2 runs (84 atoms, spin-polarised, cell with vacuum): 5.2 min (8 k-points, 5 steps) and 8.1 min (9 k-points, 6 steps) on 32 vCPUs (AMD EPYC).", "r²SCAN+rVV10 single point, 14 runs (spin-polarised): from 2.0 min (14 atoms, 490 k-points) to 15 min (84 atoms, 18 k-points, cell with vacuum) on 16 vCPUs (AMD EPYC), summing to 99 min.", "Together these used 46 vCPU-hours.", "These runs were for 8 cuts of its faces together."]}}